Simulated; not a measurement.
{"formula": "Ag2AuSiS4", "space_group": "I-42m", "property": "surface energy and work function", "of": {"face": "(1 0 1)", "terminations": ["half a plane of Au, with S at 0.84 Å beneath it as cut", "half a plane of Au, with S at 0.84 Å beneath it as cut"]}, "method": {"name": "r²SCAN on a slab", "program": "dft", "known_error": "In our r²SCAN tests, work functions were 0.2 eV too low on average and up to 0.7 (37 faces of 16 crystals), and five elements' mean surface energies within 21% of measurement; compounds' are untested."}, "notes": ["The surface stress is rough: in our test on one face of a metal, it went from 0.8 to 1.9 N/m with the mesh and the thickness.", "The cut leaves half of one plane on each side, and a face that ends in a whole plane can have very different values.", "The cut breaks 5.8 Ag–S (2.53 Å) and 5.8 Au–S (2.50 Å) bonds per nm², for the two new faces together.", "The slab's two sides end in the same planes, but their atoms may lie differently, so its energy and stress are their means, and any pair of numbers has one for each.", "The slab is bare and stoichiometric. A learned potential (PET-OMat) chose its cut and starting positions, from which r²SCAN relaxed it, with its middle held. A reconstruction may have been missed, and no other thickness was tried.", "The values leave out spin–orbit coupling."], "caution": "Some of these results are doubtful; see the notes after them.", "structure": {"cell": {"a": 5.549, "c": 11.182}, "sites": [["Ag", "4d", 0, 0.5, 0.25], ["Au", "2a", 0, 0, 0], ["Si", "2b", 0, 0, 0.5], ["S", "8i", 0.2224, 0.2224, 0.3908]], "relaxed_in": "r²SCAN", "starting_structure": "a calculated one from the Alexandria database", "slab": {"atoms": 48, "thickness_A": 14.9, "surface_cell": {"a": 6.83, "b": 10.4, "gamma": 102.9}}}, "values": {"mean_surface_energy_J_per_m2": 0.22, "work_function_eV": [6.03, 6.09], "mean_tensile_surface_stress_averaged_over_directions_N_per_m": -0.1, "outer_atoms_move_out_from_slab_middle_A": [{"Au": -1.05}, {"Au": -1.1}]}, "ground_state": {"method": "r²SCAN", "program": "dft", "energy_above_hull_meV_per_atom": 92, "magnetic_order": "none"}, "notes_on_the_results": {"notes": ["Relaxing moves Au atoms by up to 1.2 Å, so the values are of a face that has rearranged, and may no longer end as it was cut.", "The atoms of so soft a crystal can stay where the learned potential left them, with forces under the limit, so the outer atoms' moves are unsure.", "Another cut of this face gives 0.25 J/m², as the mean of its two sides.", "Another cut of this face, which the learned potential puts about as low or lower, wasn't calculated to the end or failed a check."]}, "run_times": {"this_property": ["The learned potential PET-OMat, first guess at the structure, which DFT may not use (8 atoms): 10 s on 4 vCPUs (AMD EPYC).", "The learned potential PET-OMat, screening and relaxations of candidate slabs, 3 runs (at most 112 atoms): from 51 s (1 face) to 4.6 min (12 faces) on 16 vCPUs (Intel Xeon), summing to 6.5 min.", "r²SCAN relaxation in a fixed cell, 6 runs (cell with vacuum): from 36 s (24 atoms, 49 k-points, 5 steps) to 2.4 min (48 atoms, 21 k-points, 15 steps) on 16 vCPUs, summing to 7.6 min.", "r²SCAN single point, 8 runs: from 32 s (24 atoms, 80 k-points, cell with vacuum) to 2.5 min (16 atoms, 672 k-points) on 16 vCPUs, summing to 9.2 min.", "r²SCAN single point, 3 runs (8 atoms): from 2.5 min (1,088 k-points) to 4.2 min (1,120 k-points) on 4 vCPUs (Intel Xeon), summing to 9.4 min.", "Together these used 6.9 vCPU-hours.", "These runs were for 6 cuts of its faces together."]}}